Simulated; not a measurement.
{"formula": "Y2Bi", "space_group": "Pnma", "property": "magnetic ground state among collinear orders", "method": {"name": "r²SCAN+rVV10", "program": "dft", "known_error": "On metals with no moment on V to Ni or in an f shell in our tests, it told rightly whether a magnet has a net moment or is an antiferromagnet in 4 of 7, gave moments to 7 of 18 that have no magnetic order, and made weak magnets' moments several times too large. Its competing phases and elements may have used any of our builds. Put on one zero, their energies agreed within 0.13 meV per atom in nine of ten, but about one magnetic run in fifty ended in another state."}, "notes": ["The moments are spins alone, and a site's is that within a sphere whose radius is about 0.4 of its atom's shortest bond.", "A label such as Y1 counts that element's sites, in the structure's order.", "The values with spin–orbit coupling rest on a further run, with no atom moved and the spins started along c. All the others leave it out.", "The polarisation is averaged over about 0.1 eV.", "r²SCAN+rVV10 can give a metal moments that are too large, or that the real one lacks, and can choose the wrong order."], "caution": "Some of these results are doubtful; see the notes after them.", "structure": {"cell": {"a": 7.97, "b": 4.479, "c": 9.933}, "sites": [["Y", "4c", 0.0556, 0.25, 0.1766], ["Y", "4c", 0.1317, 0.25, 0.5589], ["Bi", "4c", 0.2313, 0.25, 0.8648]], "relaxed_in": "r²SCAN+rVV10", "starting_structure": "a calculated one from the Alexandria database"}, "values": {"magnetic_order": "ferromagnetic", "kind_of_order_is_decided_in_this_method": true, "net_moment_μB_per_formula_unit": 1.1, "magnetisation_T": 0.14, "site_moments_μB": {"Y1": 0.21, "Y2": 0.34}, "spin_polarisation_at_fermi_level_percent": 51, "with_spin_orbit": {"sizes_of_spin_moments_μB": {"Y": {"from": 0.21, "to": 0.34}}, "net_spin_moment_μB_per_formula_unit": 1.1}, "without_it_on_the_same_k_points": {"sizes_of_spin_moments_μB": {"Y": {"from": 0.21, "to": 0.33}}, "net_spin_moment_μB_per_formula_unit": 1.08}, "list_of_orders": [{"order": "parallel spins", "energy_meV_per_magnetic_atom": 0}, {"order": "spins opposed in none of the Y2–Y2 pairs at 3.28 Å, half of the Y1–Y2 pairs at 3.76 Å and half of the Y2–Y2 pairs at 7.32 Å", "energy_meV_per_magnetic_atom": 12.1}, {"order": "spins opposed in none of the Y2–Y2 pairs at 3.28 Å, all of the Y1–Y2 pairs at 3.76 Å and all of the Y2–Y2 pairs at 7.32 Å", "energy_meV_per_magnetic_atom": 29}]}, "ground_state": {"method": "r²SCAN+rVV10", "program": "dft", "energy_above_hull_meV_per_atom": 47}, "notes_on_the_results": {"notes": ["By their coarse meshes of k-points, the list's energies can be several meV off.", "Another structure of this formula, one from OQMD in space group P4/nmm, lies 46 meV per atom below the crystal.", "This is the lowest state found from 20 collinear starts. The list's distances and energies, per Y, are from rougher runs with fewer k-points, on the structure relaxed from parallel spins. With the two compared states relaxed and with the full k-points, the best other state lies 10.8 meV per Y higher. The list leaves out further states, from +38 up."]}}